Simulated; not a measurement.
{"formula": "W4Al17", "space_group": "C2/c", "property": "relaxed structure and formation energy", "method": {"name": "r²SCAN", "program": "our DFT code", "known_error": "On alloys and other crystals with few anions or none in our tests, it missed measured formation enthalpies by 0.05 eV per atom and volumes by 1.5% on average. Its competing phases and elements may have used any of our builds. Put on one zero, their energies agreed within 0.13 meV per atom in nine of ten, but about one magnetic run in fifty ended in another state."}, "notes": ["A learned potential took the relaxation's first steps, and DFT finished it. No distortion of lower symmetry was looked for, except any that an order of spins or orbitals brings, so the crystal may be unstable against one.", "The values with spin–orbit coupling rest on a further run, with no atom moved. All the others leave it out. In our tests on six compounds, our DFT code and VASP differed by 0.01 eV per atom on average in the coupling's effect on the formation energy.", "The hull is built from a list of measured and predicted phases of these elements, in the same method. Most of those were relaxed by a learned potential and then loosely by DFT, which in a few left the potential's cell as it was.", "In our tests the cohesive energies of 22 transition metals missed by 0.4 eV per atom on average, and a compound carries its elements' errors in proportion.", "The states at the Fermi level are averaged over about 0.1 eV.", "A label such as W1 counts that element's sites, in the structure's order.", "The formation energy is relative to bcc W and fcc Al.", "Our list of phases has no other structure of this formula, so none was compared."], "values": {"formation_energy_eV_per_atom": -0.177, "energy_above_hull_meV_per_atom": 8, "cohesive_energy_eV_per_atom": 4.6, "band_gap_eV": 0.0, "states_at_fermi_level_per_eV_per_atom": 0.23, "unenhanced_sommerfeld_coefficient_mJ_per_K2_per_mol_of_atoms": 0.55, "density_g_per_cm3": 6.22, "volume_Å3_per_atom": 15.18, "magnetic_order": "none", "formation_energy_with_spin_orbit_eV_per_atom": -0.165, "band_gap_with_spin_orbit_eV": 0.0, "states_at_fermi_level_with_spin_orbit_per_eV_per_atom": 0.24, "dimensions_of_bonding": 3, "is_polar": false, "nearest_neighbours_Å": {"Al–Al": 2.57, "W–Al": 2.63}, "neighbours": {"W1": "11 Al at 2.63 to 2.84 Å and 1 W at 3.38 Å", "W2": "12 Al at 2.69 to 2.86 Å [anticuboctahedron]", "Al1, Al2, Al3 and Al4": "10 Al at 2.66 to 3.02 Å and 2 W at 2.66 to 2.74 Å [anticuboctahedron]", "Al5": "8 Al at 2.57 to 3.13 Å and 4 W at 2.72 to 2.82 Å", "Al6": "3 W (1 at 2.63, 1 at 2.65 and 1 at 2.72 Å) and 9 Al at 2.70 to 3.02 Å", "Al7, Al8 and Al9": "9 Al at 2.66 to 3.13 Å and 3 W at 2.73 to 2.86 Å [anticuboctahedron]"}, "lowest_mixture_of_other_formulas": [{"formula": "WAl5", "space_group": "P6_322", "share_of_atoms": 0.714, "formation_energy_eV_per_atom": -0.18, "structure_is_from": "the Materials Project"}, {"formula": "WAl3", "space_group": "C2/m", "share_of_atoms": 0.286, "formation_energy_eV_per_atom": -0.199, "structure_is_by_analogy": true}], "energy_above_that_mixture_meV_per_atom": 8}, "structure": {"cell": {"a": 9.144, "b": 4.892, "c": 28.691, "beta": 96.59}, "sites": [["W", "8f", 0.1135, 0.1419, 0.4594], ["W", "8f", 0.2048, 0.3433, 0.8204], ["Al", "4e", 0, 0.8146, 0.25], ["Al", "8f", 0.0311, 0.3275, 0.2009], ["Al", "8f", 0.0599, 0.1715, 0.6556], ["Al", "8f", 0.0966, 0.317, 0.1058], ["Al", "8f", 0.1268, 0.3613, 0.0068], ["Al", "8f", 0.124, 0.1639, 0.5546], ["Al", "8f", 0.1343, 0.3462, 0.914], ["Al", "8f", 0.1831, 0.1619, 0.3695], ["Al", "8f", 0.2273, 0.1577, 0.2729]], "relaxed_in": "r²SCAN", "before_relaxation": {"source": "a guess, made by putting other elements into another crystal's structure, and relaxing or resizing it with learned potentials", "space_group": "C2/c", "cell": {"a": 9.138, "b": 4.895, "c": 28.702, "beta": 96.25}, "sites": [["W", "8f", 0.1122, 0.1397, 0.4587], ["W", "8f", 0.2029, 0.3411, 0.8203], ["Al", "4e", 0, 0.8214, 0.25], ["Al", "8f", 0.0325, 0.3304, 0.2016], ["Al", "8f", 0.0619, 0.1664, 0.6558], ["Al", "8f", 0.1015, 0.3215, 0.1052], ["Al", "8f", 0.1264, 0.3625, 0.0068], ["Al", "8f", 0.1282, 0.1569, 0.5535], ["Al", "8f", 0.1295, 0.3469, 0.9139], ["Al", "8f", 0.1787, 0.1659, 0.3692], ["Al", "8f", 0.2273, 0.1602, 0.2731]]}}, "notes_on_the_results": {"notes": ["The relaxed crystal is itself among the listed phases, one built by analogy with a form of Mo₄Al₁₇.", "No moments survive from a start with parallel spins."]}, "run_times": {"relaxation_and_ground_state": ["The learned potential PET-MAD, first guess at the structure, which DFT may not use (42 atoms): 21 s on 4 vCPUs (Intel Xeon).", "Our DFT code, r²SCAN single point, 4 runs (42 atoms): from 13 s (25 k-points, spin-polarised) to 26 s (160 k-points) on 16 vCPUs (AMD EPYC), summing to 72 s.", "Our DFT code, r²SCAN relaxation (42 atoms, 60 k-points, 7 steps): 28 s on 16 vCPUs (AMD EPYC).", "Our DFT code, r²SCAN single point with band energies (42 atoms, 80 k-points, bands at 123 k-points): 43 s on 16 vCPUs (AMD EPYC).", "Our DFT code, r²SCAN single point with density of states (42 atoms, 36 k-points, 288-point k-mesh for the density of states): 22 s on 16 vCPUs (AMD EPYC).", "Our DFT code, r²SCAN+SOC single point with density of states (42 atoms, 36 k-points, 288-point k-mesh for the density of states): 78 s on 16 vCPUs (AMD EPYC).", "Together these used 66 vCPU-minutes."]}}